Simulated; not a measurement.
{"formula": "Rb2LiYCl6", "space_group": "P2_1/c", "property": "electric field gradients and quadrupole couplings", "method": {"name": "r²SCAN+rVV10", "program": "dft", "known_error": "In our tests on 74 crystals, 83 quadrupole couplings of various elements lay typically 10% from the measured ones, and within 25% four times in five, though small ones can be far off."}, "notes": ["The gradients are for atoms at rest. Vzz is the tensor's principal value of largest size. A coupling is the size of eQVzz/h, for the isotope's tabulated quadrupole moment Q (Stone, IAEA, INDC(NDS)-0833, 2021). A site's number counts its element's sites in the structure's order.", "The remaining notes are on the crystal's structure and ground state.", "The gap of a halide in r²SCAN+rVV10 is typically 25 to 35% too narrow, by our tests."], "values": {"sites": {"Rb": {"Vzz_1e21_V_per_m2": 1.62, "asymmetry": 0.48, "isotope": "87Rb", "quadrupole_coupling_size_MHz": 5.22, "highest_NQR_line_MHz": 2.71}, "Li": {"Vzz_1e21_V_per_m2": 0.007, "asymmetry": 0.2, "isotope": "7Li", "quadrupole_coupling_size_MHz": 0.0065, "highest_NQR_line_MHz": 0.0033}, "Y": {"Vzz_1e21_V_per_m2": 0.23, "asymmetry": 0.78}, "Cl1": {"Vzz_1e21_V_per_m2": 3.87, "asymmetry": 0.13, "Vzz_axis": "along its bonds to Li and Y", "isotope": "35Cl", "quadrupole_coupling_size_MHz": 7.64, "highest_NQR_line_MHz": 3.83}, "Cl2": {"Vzz_1e21_V_per_m2": 3.87, "asymmetry": 0.12, "Vzz_axis": "along its bonds to Li and Y", "isotope": "35Cl", "quadrupole_coupling_size_MHz": 7.65, "highest_NQR_line_MHz": 3.83}, "Cl3": {"Vzz_1e21_V_per_m2": 3.82, "asymmetry": 0.04, "Vzz_axis": "along its bonds to Li and Y", "isotope": "35Cl", "quadrupole_coupling_size_MHz": 7.55, "highest_NQR_line_MHz": 3.78}}}, "structure": {"cell": {"a": 7.227, "b": 7.223, "c": 12.563, "beta": 125.01}, "sites": [["Rb", "4e", 0.2454, 0.0212, 0.7494], ["Li", "2a", 0, 0, 0], ["Y", "2d", 0.5, 0, 0.5], ["Cl", "4e", 0.1976, 0.2247, 0.4803], ["Cl", "4e", 0.257, 0.7168, 0.4814], ["Cl", "4e", 0.2845, 0.0013, 0.2469]], "relaxed_in": "r²SCAN+rVV10", "starting_structure": "a calculated one from the Alexandria database"}, "ground_state": {"method": "r²SCAN+rVV10", "program": "dft", "energy_above_hull_meV_per_atom": 0, "magnetic_order": "none"}, "notes_on_the_results": {"notes": ["By Löwdin's projections, Cl1's p orbital along the axis of Vzz holds 1.82 electrons, and the two across it 1.90 each on average; Cl2's p orbital along the axis of Vzz holds 1.82 electrons, and the two across it 1.90 each on average; Cl3's p orbital along the axis of Vzz holds 1.82 electrons, and the two across it 1.90 each on average. These counts move charge from anions to cations, so they compare only between sites with like neighbours, and to about 0.03 electron. In our tests an imbalance of under 0.2 electron followed the gradient poorly."]}, "run_times": {"this_property": ["r²SCAN+rVV10 single point with electric field gradients (20 atoms, 72 k-points): 20 s on 16 vCPUs (Intel Xeon).", "r²SCAN+rVV10 single point (20 atoms, 72 k-points): 19 s on 16 vCPUs (Intel Xeon).", "Together these used 10 vCPU-minutes."]}}